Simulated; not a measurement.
{"formula": "ZrCu", "space_group": "Cm", "property": "surface energy and work function", "of": {"face": "(0 1 0)", "terminations": ["Zr, with 2 Cu at 0.23 Å beneath it as cut", "Zr2Cu2, with Zr at 1.82 Å beneath it as cut"]}, "method": {"name": "r²SCAN on a slab", "program": "dft", "known_error": "In our r²SCAN tests on four faces of Fe and Ni, work functions were 0.25 to 1.0 eV too low, and Fe's mean surface energy matched measurement; other magnets' are untested."}, "notes": ["The slab was started in the crystal's magnetic order, and no other was tried at the face.", "The surface stress is rough: in our test on one face of a metal, it went from 0.8 to 1.9 N/m with the mesh and the thickness.", "The slab's two sides differ, so its energy and stress are their means, and any pair of numbers is in the order of the terminations.", "The slab is bare and stoichiometric. A learned potential (PET-OMat) chose its cut and starting positions, from which r²SCAN relaxed it, with its middle held. A reconstruction may have been missed, and no other thickness was tried."], "caution": "The crystal's structure or ground state is in some doubt; see the notes after the results.", "values": {"mean_surface_energy_J_per_m2": 1.87, "work_function_eV": [3.84, 3.81], "mean_tensile_surface_stress_averaged_over_directions_N_per_m": 1.7, "outer_atoms_move_out_from_slab_middle_A": [{"Zr": -0.22}, {"Zr": {"least": -0.32, "greatest": 0.03}, "Cu": -0.01}]}, "structure": {"cell": {"a": 6.57, "b": 8.228, "c": 5.27, "beta": 102.96}, "sites": [["Zr", "2a", 0, 0, 0], ["Zr", "2a", 0.4974, 0, 0.0306], ["Zr", "4b", 0.1344, 0.2785, 0.6106], ["Cu", "2a", 0.3053, 0, 0.4727], ["Cu", "2a", 0.8922, 0, 0.4578], ["Cu", "4b", 0.2866, 0.2505, 0.1704]], "relaxed_in": "r²SCAN", "starting_structure": "a calculated one from the Materials Project", "slab": {"atoms": 24, "thickness_A": 12.3, "surface_cell": {"a": 5.27, "b": 6.57, "gamma": 77.0}}}, "ground_state": {"method": "r²SCAN", "program": "dft", "energy_above_hull_meV_per_atom": 21, "magnetic_order": "ferromagnetic", "kind_of_order_is_decided_in_this_method": false}, "notes_on_the_results": {"notes": ["The cut breaks 23.7 Zr–Cu (2.68 to 2.80 Å), 17.8 Zr–Zr (3.15 to 3.67 Å) and 5.9 Cu–Cu (2.55 to 2.59 Å) bonds per nm², for the two new faces together.", "The remaining notes are on the crystal's structure and ground state.", "The magnetic order is undecided, since the lowest states are too close to rank with confidence. DFT often gives a metal weak moments that the real one lacks, so this one's may not be real."]}, "run_times": {"this_property": ["The learned potential PET-OMat, first guess at the structure, which DFT may not use (8 atoms): 9 s on 4 vCPUs (AMD EPYC).", "The learned potential PET-OMat, screening and relaxations of candidate slabs, 3 runs (at most 96 atoms): from 64 s (1 face) to 4.8 min (13 faces) on 16 vCPUs, summing to 7.1 min.", "r²SCAN relaxation in a fixed cell, 4 runs (24 atoms, spin-polarised, cell with vacuum): from 3.2 min (49 k-points, 5 steps) to 17 min (42 k-points, 8 steps) on 16 vCPUs (AMD EPYC), summing to 33 min.", "r²SCAN single point, 10 runs (spin-polarised): from 2.4 min (8 atoms, 1,573 k-points) to 10 min (24 atoms, 99 k-points, cell with vacuum) on 16 vCPUs (AMD EPYC), summing to 52 min.", "Together these used 25 vCPU-hours.", "These runs were for 4 cuts of its faces together."]}}